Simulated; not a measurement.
{"material": "A free film of tetragonal (P4₂/nmc) HfO2 with (112) faces, 8 layers of cations thick, at -3% biaxial strain, bare", "series": ["A free film of tetragonal (P4₂/nmc) HfO2 with (112) faces, 8 layers of cations thick, bare. What changes is the strain.", "A free film of HfO2 with faces that come from the fluorite cube's {110}, 8 layers of cations thick, at -3% biaxial strain, bare. What changes is the phase and its face.", "A free film of a compound in the phase tetragonal (P4₂/nmc) with (112) faces, 8 layers of cations thick, at -3% biaxial strain, bare. What changes is the compound."], "method": "Plane-wave PAW DFT in VASP 6.6.1, with static nuclei and a 600 eV cutoff, on a neutral periodic film of Hf16O32 with 14 Å of vacuum and a dipole correction. It was cut from the crystal's r²SCAN+rVV10 structure (indexed on a cell of 3.565, 3.565 and 5.157 Å at 90.0°, 90.0° and 90.0°), with a face of 4.891 × 6.996 Å at 90.0°. Energies are on a 2×1 k-mesh that is shifted off Γ. Levels are on a 2×2 one with Γ, which can miss a band's edge, and so are HSE06's energies, as differences from r²SCAN+rVV10's. One-shot HSE06 is HSE06's energy and levels on r²SCAN+rVV10's orbitals, without self-consistency. There is no vibrational energy, substrate or electrode. The learned potential PET-MAD, with an electrostatic term of ours, relaxed 224 arrangements of a face on 1 cut between the layers of cations, with the inside held, and then 39 whole films. It also relaxed 25 starts made from the forms that like films take at another thickness or strain, in a smaller cell or in a like compound. With steps from PET-MAD, r²SCAN+rVV10 relaxed 6 structures, and this is the lowest that keeps the phase. The others ended +0.00, -0.49, -0.49, -0.50 and -0.53 eV from it. One that only DFT keeps may have little or no barrier against leaving its phase. No larger cell was searched, and no other phase unless this film or a like one fell into it. Every atom was free, with no symmetry. The other functionals' values are single points on that structure and on its crystal's. By our own marks, a film keeps its phase if at most a twentieth of its middle layers' bonds break, as few are new, and as vectors they lie within 0.3 Å of the crystal's on average, and keep 40% of the differences between their lengths. A bond that moves by over 1.2 Å counts as broken.", "known_errors": ["r²SCAN+rVV10's bare surface energies, as means over Wulff shapes, against 17 measured on oxides, nearly all by calorimetry on powders: 28% off on average (our mark is 25%), and 7 are too large in size; the changes between them are 79% off (mark 50%), and 37 of 49 go the right way. This missed our marks. The measurements disagree too: monoclinic ZrO2 has 3.45 J/m² by its heat of solution (Radha et al., 2009), and 1.93 by that of adsorbing water (Drazin and Castro, 2015).", "r²SCAN+rVV10's shifts of the outer atoms, against 18 from diffraction on TiO2, Al2O3, MgO and ZnO: 64% off on average (our mark is 40%), and 12 are too large in size; 16 of 18 have the right sign. This missed our marks.", "The crystals' ionisation energies in HSE06, one-shot or self-consistent, against 9 from photoemission on oxides and GaN: 7% off on average (our mark is 10%), and 3 are too large in size; the changes between them are 71% off (mark 50%), and 24 of 27 go the right way. This missed our marks.", "A search with twice the effort, from another seed, found a lower form, by over 0.02 J/m², in 0 of 40 bare films that keep their phase. The largest gain was 0.00 J/m², or 0% of their mean surface energy.", "The records give the forms so found, but a film with no such start may have missed as much.", "In PBEsol, Quantum ESPRESSO's energies for each area differ from VASP's by 1.1% on average, in 82 of our bare films.", "On average over the 348 of our bare HfO2 films that had both, one-shot HSE06 differs from self-consistent HSE06 by 0.3% in the energy for each area, +0.05 eV (+0.6%) in the ionisation energy and +0.13 eV (+2.5%) in the gap.", "Another code, our DFT code, with its own PAW files, puts the polar, antipolar and tetragonal crystals' r²SCAN+rVV10 energies over the monoclinic's within 2.1 meV per cation of VASP's, and within 3.5%."], "doubts": ["Some of these results are doubtful; see the notes after them."], "thickness_at_the_crystal's_density_nm": 1.5, "r²SCAN+rVV10_phase": "Of the 96 bonds that its middle has as cut, it has broken 4, and it has made 0 new. As vectors they lie 0.27 Å from the crystal's, and have 90% of the differences between their lengths. The coordination there is 6.7. So it keeps its phase. It is only metastable, as another film that was found lies 0.53 eV a cell (33 meV per cation) lower in r²SCAN+rVV10, at the same lattice. Of the 96 bonds that that one's middle has as cut, it has broken 12, and it has made 0 new. As vectors they lie 0.45 Å from the crystal's, and have 157% of the differences between their lengths. The coordination there is 6.4. So it has left its phase, as it was cut. Of the compound's crystals that we calculated, each turned and strained to fit, the nearest to its middle is monoclinic (P2₁/c), with the atoms a root-mean-square 0.23 Å off, and the next is non-polar orthorhombic (Pbcn), at 0.31 Å. That is no close fit.", "energies": {"about": "The film's energy over that of its crystal under the same strain, for the area of its two faces, so it's their mean.", "surface_energy_J_per_m2": {"r²SCAN+rVV10": 1.954, "r²SCAN": 1.68, "PBEsol": 1.569, "LDA": 1.846, "one-shot HSE06": 1.547, "HSE06": 1.545, "spread_as_percent_of_the_main_value": 21}, "the_compound's_usual_phase": "monoclinic (P2₁/c)", "the_film's_energy_over_that_phase's_crystal_meV_per_cation": {"r²SCAN+rVV10": 715.0, "r²SCAN": 667.7, "PBEsol": 615.2, "LDA": 643.1, "one-shot HSE06": 632.0, "HSE06": 630.1}, "its_own_crystal's_part_of_that_meV_per_cation": {"r²SCAN+rVV10": 193.5, "r²SCAN": 219.3, "PBEsol": 196.3, "LDA": 150.3, "one-shot HSE06": 218.9, "HSE06": 217.7}}, "r²SCAN+rVV10_stress": {"about": "The film's stress beyond its crystal's, as the mean of its two faces. It's positive where a face would shrink, and x is along the cell's first axis.", "surface_stress_N_per_m": {"xx": -1.67, "yy": 10.67, "xy": -0.28}, "the_crystal's_own_GPa": {"xx": -16.29, "yy": -5.45, "xy": 0.02}}, "levels_eV": {"the_top's_vacuum_over_the_bottom's": {"r²SCAN+rVV10": 0.0, "r²SCAN": 0.0, "PBEsol": 0.0, "LDA": 0.0, "HSE06": 0.0}, "about_the_edges": "Against the vacuum beside each face. The film's own edges are its last filled and first empty levels, wherever in the film they lie. The crystal's edges are those of the bulk, placed by the mean potential at the middle layers' cations, so they leave out surface states and confinement.", "the_film's_own_edges": {"r²SCAN+rVV10": {"top": {"ionisation_energy": 5.98, "electron_affinity": 2.36}, "bottom": {"ionisation_energy": 5.98, "electron_affinity": 2.36}, "gap": 3.62}, "one-shot HSE06": {"top": {"ionisation_energy": 6.75, "electron_affinity": 1.85}, "bottom": {"ionisation_energy": 6.75, "electron_affinity": 1.85}, "gap": 4.9}, "HSE06": {"top": {"ionisation_energy": 6.7, "electron_affinity": 1.91}, "bottom": {"ionisation_energy": 6.71, "electron_affinity": 1.91}, "gap": 4.8}}, "the_crystal's_edges": {"r²SCAN+rVV10": {"top": {"ionisation_energy": 7.34, "electron_affinity": 2.1}, "bottom": {"ionisation_energy": 7.35, "electron_affinity": 2.11}, "gap": 5.24}, "one-shot HSE06": {"top": {"ionisation_energy": 8.07, "electron_affinity": 1.64}, "bottom": {"ionisation_energy": 8.07, "electron_affinity": 1.64}, "gap": 6.43}, "HSE06": {"top": {"ionisation_energy": 8.05, "electron_affinity": 1.72}, "bottom": {"ionisation_energy": 8.05, "electron_affinity": 1.73}, "gap": 6.32}}}, "r²SCAN+rVV10_structure": {"about": "Coordinations are Hoppe's effective ones, with their weighted bond lengths. An anion's charge is Bader's, with its hydrogens'. A face's anions are those down to 1.2 Å under its outer layer of cations.", "space_group_within_0.05_A": "P-1", "its_cut_leaves_two_like_faces": true, "the_crystal": {"coordination": 6.6, "bond_A": 2.117, "bader_charge_e": 2.66, "anions": ["8 O on 4 cations at 2.20 Å, -1.33 e"]}, "layers_of_cations_from_the_top": {"coordination": [5.7, 6.4, 7.0, 6.4, 6.4, 7.0, 6.4, 5.7], "bond_A": [2.111, 2.094, 2.142, 2.104, 2.105, 2.141, 2.094, 2.111], "bader_charge_e": [2.61, 2.62, 2.67, 2.65, 2.65, 2.67, 2.62, 2.61]}, "spacings_between_them_A": [1.621, 1.95, 1.937, 1.835, 1.941, 1.948, 1.622], "their_changes_from_the_crystal's_percent": [-13.7, 3.8, 3.2, -2.3, 3.4, 3.7, -13.6], "each_face's_anions_and_any_foreign_ones_inside": {"top": ["1 O on 2 cations at 2.04 Å, -1.26 e", "3 O on 3 cations at 2.12 Å, -1.30 e"], "bottom": ["1 O on 2 cations at 2.04 Å, -1.26 e", "3 O on 3 cations at 2.12 Å, -1.30 e"]}, "cell_A": [[4.891, 0.0, 0.0], [0.0, 6.996, 0.0], [0.0, 0.0, 28.5]], "fractional_positions": {"O": "0.1639 0.5897 0.7539; 0.7414 0.0994 0.7379; 0.2219 0.0753 0.7302; 0.7149 0.5768 0.7215; 0.2641 0.3656 0.6721; 0.2587 0.7987 0.6682; 0.7641 0.8656 0.6638; 0.7731 0.3009 0.6595; 0.3254 0.0947 0.6094; 0.8402 0.5913 0.6090; 0.3265 0.5555 0.5932; 0.8406 0.0649 0.5853; 0.2805 0.8451 0.5404; 0.7770 0.3618 0.5402; 0.2688 0.2965 0.5290; 0.7756 0.7935 0.5268; 0.7237 0.0970 0.4736; 0.2301 0.5943 0.4711; 0.7220 0.5292 0.4600; 0.2182 0.0461 0.4594; 0.6592 0.8262 0.4150; 0.1731 0.3358 0.4069; 0.6598 0.2993 0.3913; 0.1743 0.7959 0.3906; 0.7261 0.5898 0.3406; 0.7352 0.0251 0.3363; 0.2407 0.0923 0.3319; 0.2350 0.5252 0.3279; 0.7843 0.3140 0.2787; 0.2773 0.8156 0.2698; 0.7578 0.7910 0.2622; 0.3356 0.3009 0.2461", "Hf": "0.9919 0.3448 0.7256; 0.9925 0.8241 0.7255; 0.4972 0.0865 0.6788; 0.5496 0.5810 0.6585; 0.0608 0.8328 0.6014; 0.0387 0.3260 0.5992; 0.5409 0.0703 0.5378; 0.4979 0.5780 0.5268; 0.0010 0.3128 0.4733; 0.9585 0.8208 0.4625; 0.4608 0.5650 0.4010; 0.4385 0.0579 0.3986; 0.9496 0.3098 0.3416; 0.0022 0.8042 0.3213; 0.5067 0.0667 0.2746; 0.5074 0.5459 0.2745"}}, "notes_on_the_results": {"doubts": ["Any faces with which it leaves its phase are passed over, so its faces needn't be those that it has at other thicknesses.", "No barrier towards the lower film was calculated, so this one may only rest on a shoulder on the way there."]}, "run_times": ["a crystal's r²SCAN+rVV10 relaxation in VASP, with steps from PET-MAD, 7 runs (12 atoms): 264 to 519 s each on 8 vCPUs (AMD EPYC).", "a search of the faces with the learned potential PET-MAD, 2 runs (48 atoms): 147 to 910 s each on 16 vCPUs (Intel Xeon).", "a film's r²SCAN+rVV10 relaxation in VASP, with steps from PET-MAD, 7 runs (48 atoms): 232 to 2,164 s each on 16 vCPUs (AMD EPYC, Intel Xeon).", "relaxations with the learned potential PET-MAD, 3 runs (48 atoms): 75 to 115 s each on 8 vCPUs (AMD EPYC, Intel Xeon).", "a film's single points in VASP, in r²SCAN+rVV10, r²SCAN, PBEsol and the LDA, with Bader's charges by critic2 (48 atoms): 457 s on 16 vCPUs (AMD EPYC).", "a film's one-shot HSE06 single point in VASP, after one in r²SCAN+rVV10 (48 atoms): 569 s on 16 vCPUs (AMD EPYC).", "a film's HSE06 single point in VASP, after one in r²SCAN+rVV10 (48 atoms): 6,032 s on 32 vCPUs (AMD EPYC).", "a crystal's single points in VASP, in r²SCAN+rVV10, r²SCAN, PBEsol and the LDA, with Bader's charges by critic2, 3 runs (12 atoms): 145 to 288 s each on 8 vCPUs (AMD EPYC, Intel Xeon).", "a crystal's one-shot HSE06 single point in VASP, after one in r²SCAN+rVV10, 4 runs (12 atoms): 135 to 157 s each on 8 vCPUs (AMD EPYC).", "a crystal's HSE06 single point in VASP, after one in r²SCAN+rVV10, 4 runs (12 atoms): 573 to 984 s each on 32 vCPUs (AMD EPYC, Intel Xeon).", "a crystal's r²SCAN+rVV10 relaxation in VASP, with steps from PET-MAD, 3 runs (12 to 24 atoms): 415 to 482 s each on 16 vCPUs (AMD EPYC).", "a crystal's single points in VASP, in r²SCAN+rVV10, r²SCAN, PBEsol and the LDA, with Bader's charges by critic2 (12 atoms): 176 s on 16 vCPUs (AMD EPYC)."]}